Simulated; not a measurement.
{"formula": "NiPt3", "space_group": "R-3m", "property": "magnetic moments under pressure", "method": {"name": "r²SCAN, from cells of slightly less and more volume with the shape and atoms relaxed, at 0 K", "program": "dft", "known_error": "In our tests of r²SCAN on three strongly magnetic metals, the net moment's fall with pressure was within 12% of the measured one in two of them, but three times too small in YFe₂, and in 29 crystals whose d ln m/d ln V was 1 or more, another meta-GGA found no magnetic order in half, and typically differed by a factor of two in the rest."}, "notes": ["The values leave out spin–orbit coupling.", "The remaining notes are on the crystal's structure and ground state.", "r²SCAN can give a metal moments that are too large, or that the real one lacks, and can choose the wrong order."], "caution": "The crystal's structure or ground state is in some doubt; see the notes after the results.", "values": {"log_moment_slope_with_log_volume": 0.76, "hydrostatic_bulk_modulus_GPa": 242}, "structure": {"cell": {"a": 2.737, "c": 26.672}, "sites": [["Ni", "3a", 0, 0, 0], ["Pt", "3b", 0, 0, 0.5], ["Pt", "6c", 0, 0, 0.2565]], "relaxed_in": "r²SCAN", "starting_structure": "a calculated one from the Alexandria database"}, "ground_state": {"method": "r²SCAN", "program": "dft", "energy_above_hull_meV_per_atom": 3, "magnetic_order": "ferromagnetic", "kind_of_order_is_decided_in_this_method": false}, "notes_on_the_results": {"notes": ["With 2% less and more volume (steps of 0.02 in ln V), and the shape and atoms relaxed, in the same magnetic order, the pressure changes by +5.10 and −4.57 GPa, which is a bulk modulus of 242 GPa. Each 1% of volume changes a by 0.29% and c by 0.42%.", "The integral of the spin density's size, which is 0.49 μB per atom, changes by −1.54% when squeezed and by +1.50% when stretched, so d ln m/d ln V is 0.76. The net moment changes by −0.024 and +0.023 μB per formula unit.", "The remaining notes are on the crystal's structure and ground state.", "The magnetic order is undecided, since the lowest states are too close to rank with confidence."]}, "run_times": {"this_property": ["r²SCAN relaxation in a fixed cell, 5 runs (4 atoms, 3,456 k-points, spin-polarised): from 14 s (1 step) to 24 s (3 steps) on 16 vCPUs (AMD EPYC), summing to 93 s."]}}